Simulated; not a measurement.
{"formula": "Mg6Pd2Sn", "space_group": "Immm", "property": "orbital make-up of the electronic states", "method": {"name": "r²SCAN, with Löwdin's projections of the states", "program": "our DFT code", "known_error": "In our tests on 61 crystals, our DFT code and VASP agreed within 0.05 eV on a centre and 1 point on a share nine times in ten, but another choice of orbitals often changes a share by 10 to 60% of itself, and typically moves a centre by 0.1 eV, or by 0.3 for an early metal's d and 0.7 for a metal's p."}, "notes": ["Our DFT code projects the states on free atoms' orbitals, made orthogonal by Löwdin's method, and our own script averages over energy, so counts and shares are approximate.", "A shell's centre is the mean energy of the middle 80% of its filled states, over all its element's atoms, and its marks are the means around their 10% and 90% points. Its count includes its share of the bonds, so a formally empty shell has one too.", "Energies are from the Fermi level, and states are counted down to −12 eV, or −17 for Sn 5s and Sn 5p. A shell may have gaps between its marks, so its centre is a mean and needn't be a level. Weight in a distant band can pull a mark far out, and the centre too.", "Densities of states are of both spins, and are converged to about 5%, except beside narrow peaks and in dips. Those at the Fermi level are averaged over about 0.1 eV, so beside a steep edge they take in its tail.", "These states are calculated without spin–orbit coupling, which would split Sn 5p."], "caution": "Some of these results are doubtful; see the notes after them.", "values": {"filled_shells": {"Pd 4d": {"electrons_per_atom": 9.7, "centre_eV": -3.44, "lower_mark_eV": -4.3, "upper_mark_eV": -2.3}, "Sn 5s": {"electrons_per_atom": 1.8, "centre_eV": -7.78, "lower_mark_eV": -8.9, "upper_mark_eV": -2.9}, "Sn 5p": {"electrons_per_atom": 4.1, "centre_eV": -2.93, "lower_mark_eV": -5.2, "upper_mark_eV": -0.7}}, "states_at_the_fermi_level_per_eV_per_atom": 0.37, "mean_states_per_eV_per_atom_in_ranges_from_the_fermi_level": {"−1.5 to 0 eV": 0.37, "−0.3 to 0 eV": 0.38, "0 to 0.3 eV": 0.33, "0 to 1.5 eV": 0.33}, "shares_at_the_fermi_level_percent": {"Sn 5p": 16, "Pd 4d": 7, "Sn 5s": 2, "the rest": 75}, "states_at_the_fermi_level_per_eV_per_atom_of_its_element": {"Pd 4d": 0.12, "Sn 5s": 0.059, "Sn 5p": 0.52}}, "structure": {"cell": {"a": 8.509, "b": 8.912, "c": 9.68}, "sites": [["Mg", "8l", 0, 0.1952, 0.1611], ["Mg", "8m", 0.2919, 0, 0.2496], ["Mg", "8n", 0.3178, 0.2936, 0], ["Pd", "4e", 0.1732, 0, 0], ["Pd", "4i", 0, 0, 0.3591], ["Sn", "2b", 0, 0.5, 0.5], ["Sn", "2d", 0.5, 0, 0.5]], "relaxed_in": "r²SCAN", "starting_structure": "a calculated one from the Alexandria database"}, "ground_state": {"method": "r²SCAN", "program": "our DFT code", "energy_above_hull_meV_per_atom": 58, "magnetic_order": "none"}, "notes_on_the_results": {"notes": ["Within 1.5 eV of the Fermi level the density of states, per eV and atom and averaged over about 0.1 eV, is highest (0.41) at −0.55 eV. Within 1.5 eV of the Fermi level it is lowest (0.28) at +0.60 eV.", "The rest of the states lies in shells that aren't named, such as most elements' outer s, or in no orbital, as between the atoms. At the Fermi level it is so large that the named shells are a poor description. Most metals' empty p shells aren't projected on, so their neighbours' counts and shares take in part of that weight."]}, "run_times": {"this_property": ["Our DFT code, r²SCAN single point with density of states (18 atoms, 6×6×6 k-mesh, 11×11×11 k-mesh for the density of states): 51 s on 16 vCPUs (AMD EPYC)."]}}